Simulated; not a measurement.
{"formula": "La2HfO5", "space_group": "Cmcm", "property": "large polarons", "method": {"name": "r²SCAN, by Fröhlich's model and Feynman's solution of it, from the band masses, the Born charges and the vibrations at Γ", "program": "dft", "known_error": "In our tests on six simple semiconductors and halides, the electrons' coupling lay within 20% of the value that follows from measurements in five (listed by Devreese, arXiv:cond-mat/0004497) and was half of it in CuCl (whose measured phonon we took from memory), and holes, edges of d or f bands and compounds of Pb, Bi or Po weren't tested."}, "notes": ["Spin–orbit coupling is left out. Where an edge is made of the levels of Hf, other than s levels, it can change that carrier's mass severalfold, and the other values change with the mass.", "Masses are in electron masses, at the polar phonons' energy from each band edge, and α is the Fröhlich coupling. The model leaves out short-range forces, which can trap a carrier whatever its α.", "Here k is in the reciprocal vectors of the cell that is given.", "The remaining notes are on the crystal's structure and ground state.", "The gap in r²SCAN is typically 20 to 30% too narrow, by our tests."], "caution": "The crystal's structure or ground state is in some doubt; see the notes after the results.", "values": {"electron_frohlich_coupling": 2.22, "electron_polaron_binding_meV": 156, "electron_polaron_mass_m_e": 0.97, "hole_frohlich_coupling": 4.7, "hole_polaron_binding_meV": 345, "hole_polaron_mass_m_e": null, "mean_longitudinal_polar_phonon_meV": 68}, "structure": {"cell": {"a": 4.194, "b": 12.028, "c": 11.141}, "sites": [["La", "8f", 0, 0.1386, 0.0719], ["Hf", "4c", 0, 0.8311, 0.25], ["O", "4c", 0, 0.2839, 0.25], ["O", "8f", 0, 0.0504, 0.6204], ["O", "8f", 0, 0.2807, 0.5966]], "relaxed_in": "r²SCAN", "starting_structure": "a calculated one from the Materials Project"}, "ground_state": {"method": "r²SCAN", "program": "dft", "energy_above_hull_meV_per_atom": 107, "magnetic_order": "none"}, "notes_on_the_results": {"notes": ["ε∞ is 3.79 and ε₀ is 15.2, and 1/ε∞ − 1/ε₀, as a mean over directions, is 0.198. The longitudinal polar modes that screen most lie between 57 and 87 meV.", "Electrons, at Γ: the conductivity mass is 0.62, and α uses ⟨√m⟩² = 0.61. Summed over the polar modes, α is 2.22, and with a mean phonon of 68 meV the length √(ħ/2mω) is 9.6 Å. The polaron is bound by 156 meV, and its mass is 0.97.", "Holes, at a point near k = (0.27, 0.67, 0): the conductivity mass is 2.9, and α uses ⟨√m⟩² = 2.8. Summed over the polar modes, α is 4.70, and with a mean phonon of 68 meV the length √(ħ/2mω) is 4.5 Å. The polaron is bound by 345 meV, and its mass is 13. With the band's anisotropy, the coupling adds to the polaron's mass, to first order, as α = 5.72 would in a round band. By direction and band, the masses run from about 1.6 to 13 or more, so one mass stands for them only roughly. The polaron's mass counts as no value, since at so strong a coupling it rises steeply with any error in α, and the carrier may trap itself. Another valley at Γ, 0.07 eV further from the gap, is left out.", "Each band within 0.12 eV of an edge is calculated out to 0.4 Å⁻¹ from it, and interpolated smoothly between the calculated directions. The conductivity mass is from the carriers' mean squared speed in those bands, by Boltzmann's weights. Their kT is set to two fifths of the phonons' energy, so that a parabolic band's current would be carried at that energy.", "For the coupling and the range of masses, a band is taken as a parabola in each direction, which understates α and the polaron's mass where it flattens further out. Where it doesn't reach the phonons' energy, the parabola is fitted where it comes nearest to that, and is rough. In the coupling, a split-off band counts by its Boltzmann factor at 300 K, or is left out if it's over 0.04 eV away and flat in some direction. A polaron's mass is the conductivity mass times the factor that Feynman's whole solution gives for the ellipsoid that best fits its band.", "The remaining notes are on the crystal's structure and ground state.", "Another structure of this formula, one from the Materials Project in space group Pnma, lies 80 meV per atom below the crystal."]}, "run_times": {"this_property": ["r²SCAN DFPT Γ-point phonons, permittivity and Born charges with their ground state (16 atoms, 40 k-points, further k-points of its own for the field's response): 70 s on 16 vCPUs (Intel Xeon).", "r²SCAN single point with band energies, 2 runs (16 atoms, 40 k-points): 10 s (bands at 56 k-points) and 31 s (bands at 196 k-points) on 16 vCPUs (Intel Xeon).", "r²SCAN single point with band energies, 2 runs (16 atoms, 40 k-points, bands at 4 k-points): 7 s each on 4 vCPUs (AMD EPYC).", "Together these used 31 vCPU-minutes."]}}